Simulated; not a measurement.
{"formula": "NaCoVSe3", "space_group": "P2_1/m", "property": "magnetocrystalline anisotropy and orbital moments", "method": {"name": "r²SCAN with spin–orbit coupling, in the projected form, by second variation, summed by tetrahedra, without the spins' canting", "program": "dft", "known_error": "On 20 ferromagnetic metals in our tests, given their measured structures and orders, it had the measured easy direction for 16 and the anisotropy constant within a factor of two for 10, but another order can reverse its sign. r²SCAN has no unique form for spins that can tilt. On 60 random magnets with small cells, in the DFT code but with smearing, older PAW data and coarser k-meshes, the spin–orbit part in its multicollinear form, which we trust less, differed from the projected form's by a median of 21%, and had the other sign for 6."}, "notes": ["In the calculated order, spins are parallel out to 2.58 Å, and opposed in all of the Co–V pairs at 2.92 Å and in none of the Co–Co pairs at 3.60 Å. The real crystal's pattern can be another.", "The anisotropy is for 0 K, and includes the dipolar energy. We haven't tested the orbital moments against measurements.", "An element's sites are numbered as they come in the structure.", "The remaining notes are on the crystal's structure and ground state.", "Without a U, r²SCAN can turn an insulating sulfide or selenide with moments into a metal, as r²SCAN did GaV₄S₈ in our tests, though most such metals had no gap in HSE06 either.", "r²SCAN can give a metal moments that are too large, or that the real one lacks, and can choose the wrong order."], "values": {"anisotropy_constant_MJ_per_m3": 1.57, "anisotropy_energy_meV_per_magnetic_atom": 0.6, "easy_axis": "[1 0 −0.57]", "hard_axis": "[101]", "direction_is_clear_of_the_k_point_error": true, "spin_magnetisation_T": 0.08, "orbital_moments_μB": {"spins along [1 0 −0.57]": {"Co": 0.112, "V": -0.011, "Se1": 0.003, "Se2": -0.006, "Se3": 0.001}, "spins along b": {"Co": 0.087, "V": -0.022, "Se1": 0.005, "Se2": 0.005, "Se3": 0.004}}}, "structure": {"cell": {"a": 7.782, "b": 3.595, "c": 9.317, "beta": 110.21}, "sites": [["Na", "2e", 0.2558, 0.25, 0.2287], ["Co", "2e", 0.4233, 0.25, 0.8985], ["V", "2e", 0.8107, 0.25, 0.3335], ["Se", "2e", 0.4084, 0.25, 0.6434], ["Se", "2e", 0.7506, 0.25, 0.0462], ["Se", "2e", 0.9422, 0.25, 0.6316]], "relaxed_in": "r²SCAN", "starting_structure": "a calculated one from the Open Quantum Materials Database"}, "ground_state": {"method": "r²SCAN", "program": "dft", "energy_above_hull_meV_per_atom": 24, "magnetic_order": "ferrimagnetic"}, "notes_on_the_results": {"notes": ["Spin–orbit coupling is added to the collinear state by second variation. In r²SCAN the spin moments within atomic spheres are Co 2.07, V −1.56, Se1 0.10, Se2 0.13, Se3 0.09 μB. The magnetic atoms are taken to be those of Co and V.", "The easiest direction is [1 0 −0.57]. Spins along b cost 0.60 meV per magnetic atom more, and along [101], the hardest, 0.72. The barrier between the first two is K = 1.57 MJ/m³, to within about 0.09 from the k-points and how they are summed.", "In meV per magnetic atom, the energy along b less that along [1 0 −0.57] is made of +0.54 from spin–orbit coupling in second variation with smearing, +0.07 from removing the smearing and −0.01 from the dipolar fields between the atoms (without a sample's shape). Half the change in each element's spin–orbit energy is Na +0.00, Co +0.05, V −0.02, Se +0.45. That splits what two elements cause together equally between them, and would add up to the first part if second order were exact.", "Orbital moments are means over a site's atoms, projected on orthogonalised (Löwdin) atomic orbitals, in second variation, and positive where parallel to the atom's spin.", "The anisotropy field 2|K|/M would be 52.3 T and the hardness 18.61, but no field, magnetic hardness or energy product is given as a value where μ₀M is under 0.2 T.", "The dipolar part is summed over the spin density of the run without spin–orbit coupling. It leaves out each atom's field on itself, taking an atom to be all the points that lie nearest to it.", "In its projected form, r²SCAN sees the spin density only along the direction that is being tested, so a tilt of the spins away from that direction has no exchange field. Symmetry lets the spins cant when they lie along some of these directions. The projected form leaves out the energy of that canting, which can exceed the whole anisotropy, and reverse its sign.", "The finest k-mesh has 4,860 points. The directions' energies are summed on it by tetrahedra, which have no smearing but converge more slowly with the k-mesh. The density, the spin and orbital moments and the elements' shares have a Gaussian smearing of 0.1 eV. The PAW data and the cutoff, of 561 eV, are the defaults of the DFT code."]}, "run_times": {"this_property": ["r²SCAN single point (12 atoms, 180 k-points, spin-polarised): 86 s on 8 vCPUs (Intel Xeon).", "NumPy and SciPy, dipolar sum over the spin density: 19 s on 8 vCPUs (Intel Xeon).", "r²SCAN single point with force-theorem magnetic anisotropy, continued from the converged state, 2 runs (12 atoms, 180 k-points, spin-polarised): 7.2 min (1,440-point k-mesh for the non-self-consistent bands) and 15 min (4,860-point k-mesh for the non-self-consistent bands) on 8 vCPUs (Intel Xeon).", "Together these used 3.2 vCPU-hours."]}}